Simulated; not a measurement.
{"formula": "Ca(VO)2(PO4)2·4H2O", "space_group": "P1", "property": "relaxed structure and formation energy", "method": {"name": "r²SCAN+U (U = 1 eV on V)", "program": "dft", "known_error": "On oxides and halides with a U in our tests, it missed measured formation enthalpies by 0.03 eV per atom and volumes by 1% on average. Its competing phases and elements may have used one too. Put on one zero, their energies agreed within 0.13 meV per atom in nine of ten, but about one magnetic run in fifty ended in another state."}, "notes": ["The hull is built from a list of measured and predicted phases of these elements, in the same method. Most of those were relaxed by a learned potential and then loosely by DFT, which in a few left the potential's cell as it was.", "The energies of the metals with a U, and of O₂, F₂ and Cl₂, each have a shift that is fitted to measured formation enthalpies.", "The formation energy leaves out zero-point energy, which matters with so much hydrogen.", "A label such as V1 counts that element's sites, in the structure's order.", "Our list of phases has no other structure of this formula, so none was compared.", "In our tests on six oxides and oxyhalides of Ti or V with one d electron, the gap in r²SCAN with a U was 0.1 to 0.7 eV too narrow in three, but about 0.8 too wide in the three whose measured gaps are only 0.1 to 0.2 eV.", "r²SCAN+U can choose the wrong magnetic order, or give one to a crystal that really has none.", "A U can give moments to a compound with one d electron that really has none, as it does the metal SrVO₃, and VO₂, whose ions really pair."], "caution": "Some of these results are doubtful; see the notes after them.", "values": {"formation_energy_eV_per_atom": -2.009, "energy_above_hull_meV_per_atom": 0, "band_gap_eV": 2.07, "gap_is_direct": false, "least_direct_gap_eV": 2.2, "density_g_per_cm3": 2.86, "volume_Å3_per_atom": 9.37, "magnetic_order": "ferromagnetic", "kind_of_order_is_decided_in_this_method": false, "net_moment_μB_per_formula_unit": 2.0, "dimensions_of_bonding": 3, "is_polar": true, "nearest_neighbours_Å": {"H–O": 0.97, "P–O": 1.53, "V–O": 1.59, "Ca–O": 2.39}, "neighbours": {"Ca": "8 O (7 at 2.39 to 2.52 and 1 at 3.01 Å) [2 more O at 3.37 to 3.47 Å]", "V1 and V2": "6 O (1 at 1.59 to 1.61, 4 at 1.97 to 2.04 and 1 at 2.39 Å) [VO₆ octahedron, uneven bonds, angles 73 to 106°]", "H1, H2, H3, H4, H6 and H8": "1 O at 0.97 to 0.99 Å, facing 1 O at 1.77 to 1.97 Å (O–H···O 141 to 165°)", "H5 and H7": "1 O at 0.99 to 1.00 Å, facing 1 O at 1.65 to 1.73 Å (O–H···O 172 to 175°)", "P1 and P2": "4 O at 1.53 to 1.55 Å", "O1 and O2": "1 P at 1.54 to 1.55 Å, 1 V at 2.01 to 2.04 Å (P–O–V 124 to 130°) and 1 Ca at 2.39 to 2.51 Å", "O3 and O9": "2 H at 0.98 to 1.00 Å (103 to 106° apart), 1 V at 2.39 Å and 1 Ca at 2.39 to 2.52 Å", "O4": "1 V at 1.59 Å", "O5, O7, O8, O10 and O11": "1 P at 1.53 to 1.55 Å and 1 V at 1.97 to 2.01 Å (P–O–V 127 to 138°)", "O6 and O13": "2 H at 0.97 to 0.99 Å (108° apart) and 1 Ca at 2.42 to 2.45 Å", "O12": "1 V at 1.61 Å and 1 Ca at 2.46 Å", "O14": "1 P at 1.55 Å, 1 V at 2.01 Å (P–O–V 130°) and 1 Ca at 3.01 Å"}, "shortest_distances_of_other_pairs_Å": {"Ca–V": 3.54}, "lowest_mixture_of_other_formulas": [{"formula": "Ca(VO)2(PO4)2", "space_group": "Fdd2", "share_of_atoms": 0.556, "formation_energy_eV_per_atom": -2.728, "structure_is_from": "the Materials Project"}, {"formula": "H2O", "space_group": "Cmc2_1", "share_of_atoms": 0.444, "formation_energy_eV_per_atom": -1.094, "structure_is_from": "the Materials Project"}], "energy_above_that_mixture_meV_per_atom": -7}, "measured": ["Measured: volume 9.40 Å³/atom (diffraction).", "Measured: volume 9.39 Å³/atom (diffraction)."], "structure": {"cell": {"a": 6.343, "b": 6.34, "c": 6.6, "alpha": 72.9, "beta": 85.94, "gamma": 89.7}, "sites": [["Ca", "1a", -0.01, -0.0043, -0.0034], ["V", "1a", 0.206, 0.5335, 0.3622], ["V", "1a", 0.6956, 0.9661, 0.5416], ["H", "1a", 0.1087, 0.5596, 0.9425], ["H", "1a", 0.2989, 0.7265, 0.8581], ["H", "1a", 0.3391, 0.2174, 0.0672], ["H", "1a", 0.3481, 0.2858, 0.8155], ["H", "1a", 0.5467, 0.9977, 0.9304], ["H", "1a", 0.6056, 0.7549, 0.0399], ["H", "1a", 0.8198, 0.469, 0.827], ["H", "1a", 0.8355, 0.4012, 0.077], ["P", "1a", 0.1962, 0.0015, 0.4631], ["P", "1a", 0.6968, 0.5018, 0.4464], ["O", "1a", -0.0005, 0.9774, 0.6214], ["O", "1a", 0.1722, 0.8594, 0.3121], ["O", "1a", 0.2017, 0.6625, 0.9832], ["O", "1a", 0.1996, 0.4609, 0.6148], ["O", "1a", 0.2256, 0.2383, 0.3134], ["O", "1a", 0.346, 0.1603, 0.9438], ["O", "1a", 0.3846, 0.9281, 0.5984], ["O", "1a", 0.5178, 0.5759, 0.2946], ["O", "1a", 0.6527, 0.8838, 0.9197], ["O", "1a", 0.6681, 0.2613, 0.5815], ["O", "1a", 0.7057, 0.6364, 0.6066], ["O", "1a", 0.7401, 0.0263, 0.2884], ["O", "1a", 0.8971, 0.3783, 0.9462], ["O", "1a", 0.9004, 0.5401, 0.2961]], "relaxed_in": "r²SCAN+U (U = 1 eV on V)", "before_relaxation": {"source": "a calculated one from the Materials Project", "space_group": "P1", "cell": {"a": 6.397, "b": 6.429, "c": 6.668, "alpha": 75.51, "beta": 86.39, "gamma": 89.77}, "sites": [["Ca", "1a", 0, 0, 0], ["V", "1a", 0.2038, 0.5254, 0.3695], ["V", "1a", 0.696, 0.971, 0.5383], ["H", "1a", 0.1059, 0.581, 0.9009], ["H", "1a", 0.3022, 0.7332, 0.8579], ["H", "1a", 0.3378, 0.2196, 0.0804], ["H", "1a", 0.3604, 0.2867, 0.8287], ["H", "1a", 0.5533, 0.9886, 0.9396], ["H", "1a", 0.6254, 0.7494, 0.0205], ["H", "1a", 0.7376, 0.3801, 0.9222], ["H", "1a", 0.8646, 0.3998, 0.1139], ["P", "1a", 0.1947, 0.0018, 0.4639], ["P", "1a", 0.6921, 0.5018, 0.4461], ["O", "1a", 0.0008, 0.9852, 0.6194], ["O", "1a", 0.1737, 0.8502, 0.3171], ["O", "1a", 0.1936, 0.669, 0.967], ["O", "1a", 0.2023, 0.4571, 0.6215], ["O", "1a", 0.2169, 0.2296, 0.3124], ["O", "1a", 0.3596, 0.1649, 0.9534], ["O", "1a", 0.3843, 0.9432, 0.5969], ["O", "1a", 0.5146, 0.5592, 0.2906], ["O", "1a", 0.6637, 0.8839, 0.9148], ["O", "1a", 0.6686, 0.2698, 0.5818], ["O", "1a", 0.6963, 0.6488, 0.5956], ["O", "1a", 0.7411, 0.0181, 0.2859], ["O", "1a", 0.8758, 0.3599, 0.9779], ["O", "1a", 0.8976, 0.5297, 0.3001]]}}, "notes_on_the_results": {"notes": ["DFT reaches this structure both by itself and after a learned potential has taken the relaxation's first steps. No distortion of lower symmetry was looked for, except any that an order of spins or orbitals brings, so the crystal may be unstable against one.", "The lowest orders that were compared lie within 1 meV per magnetic atom of each other, so in this method the crystal would order only below about 10 K, if at all, unless other pairs of spins couple more strongly.", "Through its 8 O, Ca shares a face with 1 V, an edge with 1 V, and corners with 1 V and 3 P. Through its 6 O, V1 shares a face with 1 Ca, and corners with 4 P. Through its 6 O, V2 shares an edge with 1 Ca, and corners with 1 Ca and 4 P. Through its 4 O, P1 shares corners with 2 Ca and 4 V. Through its 4 O, P2 shares corners with 1 Ca and 4 V.", "The formation energy is relative to fcc Ca, V's fitted energy, H₂ molecules, black P (measured enthalpies usually start from red P or else from white P, which lies higher) and O₂'s fitted energy.", "The magnetic order is undecided, since the lowest states are too close to rank with confidence.", "Occupations of the d shells' natural orbitals, out of 1 for each spin, with U = 1 eV on V: V1, majority 0.99, 0.38, 0.28, 0.27, 0.23 and minority 0.32, 0.22, 0.21 × 2, 0.08; V2, majority 0.99, 0.37, 0.27 × 2, 0.23 and minority 0.32, 0.23, 0.21 × 2, 0.08.", "The electrons with a U may settle in several states, and this is the lowest that a search found in this cell.", "The band gap is indirect, from the zone-boundary point k = (0, 0, 0.5) to a point near k = (0.47, 0.51, 0.13). Both edges of the gap belong to the majority spin. The least direct gap within one spin lies at a point near k = (0.02, −0.22, 0.02). Here k is in the reciprocal axes of the conventional cell."]}, "run_times": {"relaxation_and_ground_state": ["The learned potential PET-OMat, first guess at the structure, which DFT may not use (27 atoms): 17 s on 4 vCPUs (AMD EPYC).", "r²SCAN+U single point, 32 runs (spin-polarised): from 12 s (27 atoms, 36 k-points) to 92 s (54 atoms, 90 k-points) on 16 vCPUs, summing to 13 min.", "r²SCAN+U single point (27 atoms, 36 k-points, light settings): 20 s on 4 vCPUs (AMD EPYC).", "r²SCAN+U search for the lowest filling of the orbitals, 3 runs (27 atoms, 12 k-points, spin-polarised, light settings): 23 to 25 s each on 4 vCPUs (AMD EPYC), summing to 71 s.", "r²SCAN+U relaxation, 2 runs (27 atoms, spin-polarised): 23 s (3×3×3 k-mesh, 7 steps) and 31 s (36 k-points, 6 steps) on 16 vCPUs (AMD EPYC).", "r²SCAN+U single point with band energies, 2 runs (27 atoms, 180 k-points, spin-polarised): 62 s (bands at 45 k-points) and 81 s (bands at 156 k-points) on 16 vCPUs (AMD EPYC).", "Together these used 4.5 vCPU-hours."]}}